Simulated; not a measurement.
{"formula": "BaSn2F6", "space_group": "C2/c", "property": "band gap under pressure", "method": {"name": "r²SCAN, from cells of slightly less and more volume with the shape and atoms relaxed, at 0 K", "program": "dft", "known_error": "In our tests of r²SCAN on nine mostly stiff crystals without moments, the gap's dE/d ln V was on average 1.0 eV from the measured one and its dE/dP 7 meV per GPa, though a soft crystal's error per GPa can be many times that."}, "notes": ["The slopes leave out spin–orbit coupling, which can change them.", "The remaining notes are on the crystal's structure and ground state.", "The gap of a halide in r²SCAN is typically 25 to 35% too narrow, by our tests."], "values": {"gap_slope_with_pressure_meV_per_GPa": -45.6, "gap_slope_with_log_volume_eV": 1.13, "least_direct_gap_slope_with_log_volume_eV": 1.13, "hydrostatic_bulk_modulus_GPa": 24.7}, "structure": {"cell": {"a": 11.524, "b": 9.323, "c": 7.519, "beta": 129.46}, "sites": [["Ba", "4e", 0, 0.1535, 0.25], ["Sn", "8f", 0.1652, 0.4007, 0.0291], ["F", "8f", 0.112, 0.0768, 0.6885], ["F", "8f", 0.1938, 0.3906, 0.4365], ["F", "8f", 0.2481, 0.1611, 0.1347]], "relaxed_in": "r²SCAN", "starting_structure": "a calculated one from the Alexandria database"}, "ground_state": {"method": "r²SCAN", "program": "dft", "energy_above_hull_meV_per_atom": 30, "band_gap_eV": 3.73, "band_gap_with_spin_orbit_eV": 3.72, "magnetic_order": "none"}, "notes_on_the_results": {"notes": ["With 2% less and more volume (steps of 0.02 in ln V), and the shape and atoms relaxed, the pressure changes by +0.54 and −0.45 GPa, which is a bulk modulus of 24.7 GPa. Each 1% of volume changes a by 0.87%, b by −0.14% and c by 0.77%, and the angles too.", "The r²SCAN gap changes by −23 meV when squeezed and by +22 meV when stretched, so dE/d ln V is 1.13 eV and dE/dP is −45.6 meV per GPa.", "The gap stays direct, so the least direct gap has nearly the same slope.", "The remaining notes are on the crystal's structure and ground state.", "Another structure of this formula, one built by analogy in space group P-1, lies 24 meV per atom below the crystal."]}, "run_times": {"this_property": ["r²SCAN relaxation in a fixed cell, 9 runs (18 atoms, 5×5×5 k-mesh): from 16 s (2 steps) to 26 s (5 steps) on 16 vCPUs, summing to 3.3 min.", "r²SCAN single point with band energies, 2 runs (18 atoms, 3×3×3 k-mesh): 8 s (bands at 47 k-points) and 9 s (bands at 48 k-points) on 16 vCPUs (AMD EPYC).", "r²SCAN single point with band energies (18 atoms, 3×3×3 k-mesh, bands at 24 k-points): 19 s on 4 vCPUs (AMD EPYC).", "Together these used 58 vCPU-minutes."]}}